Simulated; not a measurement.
{"formula": "Y3Ir2PdAl3", "space_group": "P-62m", "property": "electric field gradients and quadrupole couplings", "method": {"name": "r²SCAN", "program": "dft", "known_error": "These runs use's own PAW data, which differ from the ground state's."}, "notes": ["The gradients are for atoms at rest. Vzz is the tensor's principal value of largest size. A coupling is the size of eQVzz/h, for the isotope's tabulated quadrupole moment Q (Stone, IAEA, INDC(NDS)-0833, 2021).", "Spin–orbit coupling is left out, which can move the gradients at and beside Ir. In our tests it moved some heavy elements' by next to nothing, and Bi's in Bi₂Se₃ by over half."], "caution": "Some of these results are doubtful; see the notes after them.", "values": {"sites": {"Y": {"Vzz_1e21_V_per_m2": -5.28, "asymmetry": 0.1}, "Ir": {"Vzz_1e21_V_per_m2": 32.3, "asymmetry": 0.0, "Vzz_axis": "along c", "isotope": "191Ir", "quadrupole_coupling_size_MHz": 637, "highest_NQR_line_MHz": 318}, "Pd": {"Vzz_1e21_V_per_m2": null}, "Al": {"Vzz_1e21_V_per_m2": null}}}, "structure": {"cell": {"a": 7.062, "c": 4.013}, "sites": [["Y", "3f", 0.4169, 0, 0], ["Ir", "2d", "1/3", "2/3", 0.5], ["Pd", "1a", 0, 0, 0], ["Al", "3g", 0.7543, 0, 0.5]], "relaxed_in": "r²SCAN", "starting_structure": "a calculated one from the Open Quantum Materials Database"}, "ground_state": {"method": "r²SCAN", "program": "dft", "energy_above_hull_meV_per_atom": 48, "magnetic_order": "none"}, "notes_on_the_results": {"notes": ["In 10²¹ V/m², Vzz comes out as +0.61 (asymmetry 0.00) at Pd and −0.31 (asymmetry 0.67) at Al. That isn't given as a value, since it changes much with the k-points.", "By Löwdin's projections in the DFT code, Ir's d orbitals hold 8.20 electrons, and dxy + dx²−y² − (dxz + dyz)/2 − dz² is −0.05, with z along the axis of Vzz. These counts move charge from anions to cations, so they compare only between sites with like neighbours, and to about 0.03 electron. A positive imbalance makes Vzz more positive, but uneven p orbitals, which aren't counted, often outweigh it.", "The gradient at Ir is less sure than the known error says.", "At Y, a coarser mesh of k-points may change the gradient by up to a quarter, or by 0.04 × 10²¹ V/m² where it is small."]}, "run_times": {"this_property": ["r²SCAN single point with electric field gradients (9 atoms, 2,880 k-points): 43 s on 4 vCPUs (Intel Xeon).", "r²SCAN single point with electric field gradients on a coarser k-mesh as a check (9 atoms, 1,296 k-points): 80 s on 4 vCPUs (Intel Xeon).", "r²SCAN single point (9 atoms, 588 k-points): 24 s on 4 vCPUs (AMD EPYC).", "Together these used 9.8 vCPU-minutes."]}}